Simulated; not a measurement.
{"material": "amorphous Zr₀.₇Si₀.₃O₂ on monolayer WSe₂", "family": "amorphous insulators on monolayer channels", "design": {"channel": "WSe2", "host": "Zr", "guest": "Si", "share": 0.3, "nitrogen": 0}, "what": "one cell of amorphous Zr₀.₇Si₀.₃O₂", "formula": "Zr24O68Si10", "method": "Quenched from the melt with the learned potential PET-MAD, which also gave the vibrations, and relaxed with its cell in r²SCAN (our DFT code). The gap with vibrations is from one snapshot, so its difference from the gap at rest is noisy. A gap is at Γ. It passes over one filled level for every 20 anions, and up to as many empty ones that are spread over fewer than ten atoms. The optical permittivity is from r²SCAN in VASP.", "check_against_measurements": {"summary": "This method failed its check, against 20 barriers for holes by photoemission on MoS₂ and WS₂ of one or more layers. A change of insulator was 1.31 eV off (root mean square), where 0.5 was allowed and predicting no change gives 1.28. The values were 1.0 eV off, and the worst, one each of TiO₂ and ZnO, 2.5 eV. Three changes of channel on silica were 0.95 eV off, against 0.57. Six conduction edges by internal photoemission were from 0.4 eV too low to 1.4 eV too high. These figures are from before hydrogen was tethered to the anions in the melt. The channel's gap, which the barrier for electrons subtracts, is unchecked, as are the density, the permittivity and the bonds.", "properties": {}}, "caveats": ["By our own rule, a cell is partly crystallised if its cations' strongest Bragg peak is over half a perfect crystal's. Glassy ones have 0.15 to 0.4 of it, and some lie between.", "The hybrid's gaps of these glasses can miss those of real films by about 2 eV either way. Silica's is 9.9 eV against a measured 8.9 (Afanas'ev and Stesmans, 2000)."], "quench_ps": 14.1, "partly_crystallised": false, "density_g_cm3": 4.641, "optical_permittivity_zz": 3.904, "gap_ev": {"r2scan": 4.407, "hse06": 5.536, "dielectric_dependent_pbe0": 6.369, "dielectric_dependent_pbe0_with_vibrations": 6.123}, "cations": {"Si": {"anions_around": 4.0, "median_bond_angstrom": 1.632}, "Zr": {"anions_around": 6.5, "median_bond_angstrom": 2.149}}, "largest_force_left_ev_angstrom": 0.046, "structure_from_learned_potential": {"lattice_angstrom": [[10.882, 0.0, 0.0], [0.0, 10.882, 0.0], [0.0, 0.0, 10.882]], "sites_fractional": [["O", 0.9004, 0.3315, 0.1343], ["O", 0.7836, 0.4823, 0.3339], ["O", 0.551, 0.1015, 0.6449], ["O", 0.9933, 0.4213, 0.7716], ["Zr", 0.5587, 0.4449, 0.8952], ["Zr", 0.8411, 0.5824, 0.5108], ["O", 0.7361, 0.446, 0.9492], ["Zr", 0.2111, 0.139, 0.9408], ["O", 0.5007, 0.3278, 0.7444], ["O", 0.7242, 0.8285, 0.9231], ["Si", 0.0817, 0.9402, 0.1186], ["O", 0.536, 0.9843, 0.9528], ["Zr", 0.4602, 0.5956, 0.1445], ["O", 0.7737, 0.0422, 0.0152], ["O", 0.5943, 0.6411, 0.2813], ["Si", 0.1882, 0.5884, 0.299], ["Zr", 0.9034, 0.0421, 0.8679], ["Zr", 0.0681, 0.812, 0.6394], ["O", 0.3746, 0.7489, 0.0718], ["Zr", 0.3953, 0.9414, 0.1001], ["O", 0.2709, 0.9405, 0.9533], ["Zr", 0.7805, 0.2718, 0.0175], ["O", 0.0135, 0.871, 0.4686], ["Si", 0.724, 0.1503, 0.3127], ["O", 0.7223, 0.0214, 0.7773], ["O", 0.0377, 0.0345, 0.0118], ["O", 0.0845, 0.8008, 0.0608], ["O", 0.9365, 0.6011, 0.027], ["O", 0.5676, 0.4272, 0.2049], ["O", 0.342, 0.0322, 0.433], ["O", 0.2756, 0.5415, 0.1864], ["O", 0.1812, 0.2288, 0.5998], ["O", 0.3724, 0.8577, 0.2891], ["Si", 0.4818, 0.6945, 0.7154], ["O", 0.111, 0.0754, 0.391], ["O", 0.4166, 0.4363, 0.0274], ["O", 0.2173, 0.7472, 0.5415], ["O", 0.9752, 0.6471, 0.6232], ["O", 0.6194, 0.1975, 0.4065], ["O", 0.1492, 0.2585, 0.0657], ["Zr", 0.9564, 0.3651, 0.3089], ["Zr", 0.2427, 0.7526, 0.9308], ["Si", 0.6978, 0.0709, 0.6374], ["Si", 0.4531, 0.967, 0.3551], ["O", 0.5666, 0.8153, 0.7214], ["O", 0.2122, 0.9799, 0.1822], ["O", 0.5731, 0.4588, 0.4466], ["Zr", 0.896, 0.3261, 0.6492], ["O", 0.1516, 0.733, 0.2929], ["Zr", 0.2594, 0.2162, 0.4072], ["Zr", 0.5063, 0.1293, 0.8298], ["O", 0.5717, 0.9009, 0.4081], ["O", 0.6821, 0.2015, 0.1788], ["O", 0.8283, 0.6598, 0.8134], ["O", 0.7286, 0.7079, 0.5701], ["O", 0.4336, 0.6612, 0.5768], ["O", 0.7676, 0.0042, 0.3097], ["O", 0.395, 0.2937, 0.5269], ["Zr", 0.003, 0.5861, 0.8364], ["Si", 0.6357, 0.4959, 0.3196], ["O", 0.7709, 0.9717, 0.5545], ["O", 0.7508, 0.4383, 0.6167], ["O", 0.552, 0.5727, 0.767], ["Si", 0.1047, 0.1095, 0.6505], ["O", 0.9677, 0.1345, 0.5902], ["O", 0.9279, 0.902, 0.7451], ["O", 0.5868, 0.2553, 0.9607], ["O", 0.0787, 0.1214, 0.7981], ["Si", 0.6667, 0.935, 0.0111], ["Zr", 0.7615, 0.649, 0.9857], ["O", 0.8587, 0.2198, 0.8567], ["O", 0.1633, 0.9779, 0.6246], ["O", 0.165, 0.568, 0.9506], ["O", 0.9544, 0.4135, 0.4989], ["O", 0.2618, 0.5095, 0.6513], ["O", 0.3636, 0.7178, 0.8039], ["Zr", 0.4899, 0.2405, 0.1553], ["O", 0.5774, 0.6102, 0.0095], ["O", 0.2505, 0.332, 0.8704], ["Zr", 0.2262, 0.4162, 0.0344], ["O", 0.3363, 0.1395, 0.7852], ["Zr", 0.3086, 0.3349, 0.6928], ["O", 0.1237, 0.3139, 0.3397], ["O", 0.8535, 0.717, 0.3572], ["O", 0.7971, 0.7538, 0.1403], ["O", 0.7438, 0.2116, 0.6188], ["O", 0.4782, 0.0603, 0.2367], ["Zr", 0.9691, 0.709, 0.1943], ["Zr", 0.5854, 0.3133, 0.5558], ["Zr", 0.7498, 0.8149, 0.7149], ["Zr", 0.1919, 0.9057, 0.3768], ["O", 0.8591, 0.2034, 0.3573], ["Si", 0.2937, 0.6177, 0.5517], ["O", 0.9931, 0.9147, 0.2372], ["O", 0.3568, 0.2787, 0.2647], ["O", 0.3817, 0.1427, 0.0327], ["O", 0.6051, 0.8806, 0.1387], ["O", 0.1068, 0.7414, 0.8055], ["Zr", 0.9288, 0.0258, 0.4266], ["O", 0.0471, 0.5392, 0.2679], ["Zr", 0.6999, 0.8152, 0.3021], ["O", 0.2673, 0.5523, 0.4182]]}, "structure_after_r2scan": {"lattice_angstrom": [[11.094, -0.125, 0.142], [-0.125, 10.661, 0.049], [0.142, 0.049, 10.767]], "sites_fractional": [["O", 0.909, 0.3218, 0.1255], ["O", 0.7927, 0.4946, 0.2938], ["O", 0.5572, 0.0947, 0.6479], ["O", 0.9962, 0.4214, 0.7708], ["Zr", 0.5691, 0.4454, 0.889], ["Zr", 0.8173, 0.5764, 0.509], ["O", 0.7403, 0.4466, 0.9565], ["Zr", 0.2097, 0.1332, 0.9345], ["O", 0.5012, 0.3203, 0.7453], ["O", 0.7225, 0.8265, 0.9275], ["Si", 0.0823, 0.9405, 0.1205], ["O", 0.538, 0.984, 0.9559], ["Zr", 0.4621, 0.5974, 0.143], ["O", 0.7733, 0.0448, 0.0145], ["O", 0.5935, 0.6423, 0.2789], ["Si", 0.1899, 0.5972, 0.3], ["Zr", 0.9062, 0.039, 0.8661], ["Zr", 0.057, 0.8007, 0.6405], ["O", 0.3761, 0.749, 0.067], ["Zr", 0.3888, 0.942, 0.0993], ["O", 0.2699, 0.9374, 0.949], ["Zr", 0.7835, 0.2688, 0.0152], ["O", 0.0149, 0.8715, 0.4671], ["Si", 0.7243, 0.1542, 0.3107], ["O", 0.7322, 0.0151, 0.7744], ["O", 0.0386, 0.0289, 0.0067], ["O", 0.0841, 0.7964, 0.0676], ["O", 0.933, 0.5962, 0.0495], ["O", 0.5622, 0.4251, 0.212], ["O", 0.3441, 0.0457, 0.4335], ["O", 0.2786, 0.5467, 0.1883], ["O", 0.1858, 0.2316, 0.5935], ["O", 0.3697, 0.8636, 0.2926], ["Si", 0.4796, 0.7021, 0.7125], ["O", 0.1152, 0.0813, 0.3863], ["O", 0.4267, 0.4326, 0.0269], ["O", 0.2158, 0.7501, 0.5478], ["O", 0.9523, 0.6546, 0.6033], ["O", 0.6176, 0.1979, 0.4036], ["O", 0.1496, 0.2479, 0.0672], ["Zr", 0.9557, 0.3691, 0.3012], ["Zr", 0.2403, 0.7468, 0.9311], ["Si", 0.7001, 0.0588, 0.6342], ["Si", 0.451, 0.9765, 0.3547], ["O", 0.5689, 0.8217, 0.7278], ["O", 0.2113, 0.9831, 0.1781], ["O", 0.6244, 0.4657, 0.4533], ["Zr", 0.8891, 0.322, 0.6586], ["O", 0.1526, 0.7435, 0.2994], ["Zr", 0.2582, 0.2294, 0.3973], ["Zr", 0.4979, 0.1268, 0.8301], ["O", 0.5644, 0.9113, 0.411], ["O", 0.6822, 0.2072, 0.1769], ["O", 0.8393, 0.6573, 0.8293], ["O", 0.7077, 0.6888, 0.5905], ["O", 0.433, 0.6723, 0.5714], ["O", 0.7657, 0.0066, 0.3074], ["O", 0.4041, 0.305, 0.5197], ["Zr", 0.0045, 0.5721, 0.8674], ["Si", 0.647, 0.4988, 0.3085], ["O", 0.7712, 0.9551, 0.5519], ["O", 0.7411, 0.4243, 0.6552], ["O", 0.5371, 0.5732, 0.7644], ["Si", 0.1048, 0.1088, 0.6405], ["O", 0.9704, 0.1325, 0.585], ["O", 0.9302, 0.8957, 0.7476], ["O", 0.5904, 0.2532, 0.958], ["O", 0.0804, 0.1174, 0.7909], ["Si", 0.6647, 0.936, 0.0135], ["Zr", 0.7647, 0.6501, 0.0011], ["O", 0.8607, 0.219, 0.8478], ["O", 0.162, 0.9754, 0.6097], ["O", 0.1661, 0.5578, 0.967], ["O", 0.9239, 0.4113, 0.4928], ["O", 0.2654, 0.5099, 0.6528], ["O", 0.3588, 0.7237, 0.7986], ["Zr", 0.492, 0.2449, 0.1444], ["O", 0.5821, 0.6105, 0.0073], ["O", 0.2572, 0.3303, 0.8729], ["Zr", 0.2383, 0.4038, 0.046], ["O", 0.3339, 0.1348, 0.7756], ["Zr", 0.314, 0.3328, 0.6902], ["O", 0.1213, 0.3252, 0.341], ["O", 0.838, 0.7254, 0.371], ["O", 0.8003, 0.7637, 0.1483], ["O", 0.7487, 0.1999, 0.6012], ["O", 0.4756, 0.0675, 0.2302], ["Zr", 0.9636, 0.7131, 0.2095], ["Zr", 0.5929, 0.3079, 0.5604], ["Zr", 0.7509, 0.8057, 0.7224], ["Zr", 0.1973, 0.9116, 0.3965], ["O", 0.8583, 0.2052, 0.3523], ["Si", 0.2952, 0.6226, 0.5532], ["O", 0.9857, 0.9225, 0.2363], ["O", 0.3446, 0.2865, 0.2394], ["O", 0.3823, 0.1438, 0.0203], ["O", 0.6037, 0.8796, 0.1437], ["O", 0.104, 0.7235, 0.8064], ["Zr", 0.931, 0.0229, 0.4177], ["O", 0.0505, 0.5461, 0.2735], ["Zr", 0.6923, 0.8223, 0.3075], ["O", 0.2679, 0.5588, 0.4185]]}, "run_times": ["r²SCAN and HSE06 on the channel in our DFT code, 2 runs (3 to 12 atoms): 24 to 45 s each on 16 vCPUs (AMD EPYC, Intel Xeon).", "melt, quench and vibrations of the glass with PET-MAD, 6 runs (102 atoms): 1,764 to 1,959 s each on 4 vCPUs (AMD EPYC).", "r²SCAN relaxation of the glass in our DFT code, 6 runs (102 atoms): 129 to 312 s each on 16 vCPUs (AMD EPYC, Intel Xeon).", "levels of the glass in our DFT code, once with HSE06 and twice with dielectric-dependent PBE0, 6 runs (102 atoms): 191 to 314 s each on 16 vCPUs (AMD EPYC, Intel Xeon).", "melt and quench of the film with PET-MAD, 16 runs (132 atoms): 923 to 4,598 s each on 4 vCPUs (AMD EPYC, Intel Xeon).", "relaxation of the sheet on the film with PET-MAD and D3, 16 runs (168 atoms): 529 to 908 s each on 4 vCPUs (AMD EPYC).", "r²SCAN+rVV10 relaxation of the stack in our DFT code, 16 runs (168 atoms): 75 to 250 s each on 16 vCPUs (AMD EPYC, Intel Xeon)."]}